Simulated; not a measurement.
{"formula": "Rb3Ce2YTe6", "space_group": "C2/m", "property": "lattice thermal conductivity", "of": {"temperature_K": 300}, "method": {"name": "the phonons' Boltzmann equation with three-phonon, four-phonon and isotope scattering but none by spins, and wave-like tunnelling between branches, on forces from r²SCAN+rVV10", "program": "The DFT code, phono3py 4.13 and FourPhonon 1.3, with our own scripts for the force constants", "known_error": "In our test of r²SCAN near 300 K on 44 crystals that are bonded in three dimensions, it lay typically 13% above single crystals' measured values and 50% above polycrystals', and one in ten was off by a factor of 2. None of those was a metal or a magnet, or held hydrogen."}, "notes": ["Ce and Y are ordered here on sites with like surroundings, over which a real sample may mix them at random. The conductivity is the ordered model's. Scattering by disorder is left out, so the disordered alloy's may be several times lower, above all where it mixes unlike masses.", "The conductivity is a mean over directions, for the perfect lattice as it is at 0 K, whether or not that survives to this temperature.", "The force constants were fitted to the forces in 118 randomly displaced supercells, with Born charges found by perturbation theory with PBEsol+U, on the crystal as relaxed in that, with a U of 4 eV on Ce.", "The forces are those of the antiferromagnetic state that was calculated, at 0 K. Heat that the spins carry is left out, and so is their scattering of phonons. That scattering would lower the lattice's part, above all where the spins are disordered. In our test at 300 K, MnF₂, MnO and MnTe, and NiO and Fe₂O₃ with a U, came out at 0.7 to 1.4 times their measured conductivities, but Cr₂O₃ at 3.4 times.", "The strongest bonds set the cubic forces' share, which says little of a loosely held atom.", "The carriers' medians are weighted by the heat that each mode carries, and that of the free path needn't be the product of the other two. These medians follow whichever modes still carry the heat, so more scattering can raise them.", "Branches are counted from the lowest at each wavevector.", "The phonons' mesh has 810 wavevectors, and a listed mode's share of the heat is that of all its equivalent wavevectors together. The modes nearest Γ also stand for the longer waves that the mesh misses, so their shares, and those of the lowest frequencies, depend on the mesh.", "Tunnelling between branches is in the conductivity, and is left out of the shares of the heat and of the medians.", "An element's sites are numbered in the order in which the structure lists them.", "The heat capacity and the diffusivity too are the vibrations' alone.", "Wavevectors q are in the reciprocal axes of the conventional cell.", "The values leave out spin–orbit coupling.", "The remaining notes are on the crystal's structure and ground state.", "r²SCAN leaves the 4f electron of trivalent Ce at the Fermi level, which can make an insulator a metal. A partly filled 4f shell has several states in r²SCAN, and a calculation can end in one that is up to 0.1 eV per atom above the lowest.", "r²SCAN+rVV10 can choose the wrong magnetic order, or give one to a crystal that really has none."], "caution": "Some of these results are doubtful; see the notes after them.", "values": {"conductivity_W_per_m_K": 2.3, "conductivity_by_axis_W_per_m_K": {"a": 2.7, "b": 2.4, "c": 1.8}, "principal_conductivities_W_per_m_K": [1.7, 2.4, 2.7], "isotopically_pure_conductivity_W_per_m_K": 2.3, "conductivity_in_100_nm_grains_W_per_m_K": 1.8, "conductivity_by_axis_within_one_100_nm_grain_W_per_m_K": {"a": 2.1, "b": 1.9, "c": 1.4}, "frequency_below_which_heat_is_carried_in_100_nm_grains_cm-1": {"50%": 48, "90%": 85}, "percent_of_heat_by_the_lowest_three_branches_in_100_nm_grains": 45, "lattice_thermal_diffusivity_mm2_per_s": 2.2, "isochoric_heat_capacity_MJ_per_m3_K": 1.05, "heat_carriers": {"median_free_path_nm": 17, "median_speed_km_per_s": 1.5, "median_lifetime_ps": 11, "percent_of_heat_capacity_that_carries_half_the_heat": 4.7}, "frequency_below_which_heat_is_carried_cm-1": {"50%": 43, "90%": 81}, "percent_of_heat_by_frequency_cm-1": {"0 to 10": 4, "10 to 20": 15, "20 to 30": 12, "30 to 40": 14, "40 to 50": 16, "50 to 60": 13, "60 to 70": 8, "70 to 80": 7, "80 to 90": 5, "90 to 100": 1, "over 100": 5}, "percent_of_heat_by_branch": {"1": 21, "2": 16, "3": 16, "4": 5, "5": 6, "6": 5, "7 to 36": 30}, "modes_that_carry_the_most_heat": [{"branch": 3, "at": "q = (1/9, 0, 0)", "equivalent_wavevectors": 2, "frequency_cm-1": 15, "speed_km_per_s": 3.1, "lifetime_ps": 98, "percent_of_heat": 1.9}, {"branch": 1, "at": "q = (1/9, 0, −1/9)", "equivalent_wavevectors": 2, "frequency_cm-1": 9, "speed_km_per_s": 1.6, "lifetime_ps": 380, "percent_of_heat": 1.8}, {"branch": 1, "at": "q = (0, 1/5, 1/9)", "equivalent_wavevectors": 4, "frequency_cm-1": 11, "speed_km_per_s": 1.9, "lifetime_ps": 130, "percent_of_heat": 1.5}, {"branch": 3, "at": "q = (0, 0, 1/9)", "equivalent_wavevectors": 2, "frequency_cm-1": 13, "speed_km_per_s": 3.0, "lifetime_ps": 82, "percent_of_heat": 1.3}, {"branch": 1, "at": "q = (0, 1/5, 0)", "equivalent_wavevectors": 2, "frequency_cm-1": 7, "speed_km_per_s": 1.5, "lifetime_ps": 210, "percent_of_heat": 1.0}, {"branch": 3, "at": "q = (0, 1/5, 0)", "equivalent_wavevectors": 2, "frequency_cm-1": 16, "speed_km_per_s": 3.3, "lifetime_ps": 43, "percent_of_heat": 1.0}, {"branch": 2, "at": "q = (1/9, 0, −1/9)", "equivalent_wavevectors": 2, "frequency_cm-1": 9, "speed_km_per_s": 1.6, "lifetime_ps": 210, "percent_of_heat": 1.0}, {"branch": 1, "at": "q = (1/9, 0, 1/9)", "equivalent_wavevectors": 2, "frequency_cm-1": 13, "speed_km_per_s": 1.7, "lifetime_ps": 210, "percent_of_heat": 0.9}], "heat_capacity_weighted_anharmonic_linewidth_percent_of_frequency": 1.4, "cubic_forces_at_classical_thermal_displacements_percent_of_harmonic": 21, "four_phonon_percent_of_heat_carrying_phonons_scattering": 10, "tunnelling_percent_of_conductivity": 8}, "structure": {"cell": {"a": 7.986, "b": 13.833, "c": 8.832, "beta": 107.55}, "sites": [["Rb", "2a", 0, 0, 0], ["Rb", "4g", 0, 0.3307, 0], ["Ce", "4h", 0, 0.1663, 0.5], ["Y", "2d", 0, 0.5, 0.5], ["Te", "4i", 0.2445, 0, 0.7067], ["Te", "8j", 0.2308, 0.3376, 0.7056]], "relaxed_in": "r²SCAN+rVV10", "starting_structure": "a calculated one from the Alexandria database"}, "ground_state": {"method": "r²SCAN+rVV10", "program": "dft", "energy_above_hull_meV_per_atom": 2, "magnetic_order": "antiferromagnetic"}, "notes_on_the_results": {"notes": ["The direction of the lowest principal value lies 4° from the normal to a and b.", "The conductivity would be 13% higher without four-phonon scattering, and 2% lower in the relaxation-time approximation.", "Our own correction for the longest sound waves, which phono3py's mesh samples poorly, gives 6% of the conductivity.", "The grains' walls are taken to scatter every phonon. The conductivity in grains includes 0.19 W/(m K) of tunnelling, which was calculated again with the walls' scattering added to the modes' widths. The values by axis within one grain include tunnelling.", "Tunnelling isn't calculated again for the mean values without four-phonon scattering and with one isotope of each element, but is held at 0.19 W/(m K).", "By the fitted force constants, the lowest optical mode at Γ is 53 cm⁻¹, with 51% of its kinetic energy on Te (38% on Te2 and 13% on Te1), 36% on Ce and 13% on Rb (13% on Rb2); and the lowest mode of the waves that double the cell, at q = (0, 0, 1/2), is 30 cm⁻¹, moving the atoms mostly along b, with 63% of its kinetic energy on Te (42% on Te2 and 21% on Te1) and 28% on Ce. Under 40 cm⁻¹ the fit can be off by tens of cm⁻¹, and can hide a weak instability. A mode can be low because its atoms are heavy, so these shares needn't show which atom is held most loosely.", "The fitted force constants give no imaginary phonon.", "Its stability wasn't tested further by a spectrum from frozen waves.", "The remaining notes are on the crystal's structure and ground state.", "Beside the open 4f shell of trivalent Ce, the gap in r²SCAN+rVV10 usually opens at the 4f levels, and one of this size was typically a third of HSE06's in our tests."]}, "run_times": {"this_property": ["Drawing of randomly displaced supercells: 1 s on 4 vCPUs (AMD EPYC).", "r²SCAN+rVV10 single point, 122 runs (spin-polarised): from 28 s (36 atoms, 4 k-points) to 5.9 min (60 atoms, 9 k-points) on 16 vCPUs (Intel Xeon), summing to 3.5 h.", "PBEsol+U single point, 4 runs (12 atoms, spin-polarised): from 48 s (18 k-points, light settings) to 86 s (3×3×3 k-mesh) on 4 vCPUs (Intel Xeon), summing to 4.2 min.", "PBEsol+U search for the lowest filling of the orbitals, 2 runs (12 atoms, 8 k-points, spin-polarised, light settings): 20 s to 2.8 min each on 4 vCPUs (Intel Xeon).", "PBEsol+U relaxation, 2 runs (12 atoms, spin-polarised): 83 s (3×3×3 k-mesh, 5 steps) and 2.6 min (100 k-points, 2 steps) on 16 vCPUs (Intel Xeon).", "PBEsol+U single point with band energies, 5 runs (12 atoms, 100 k-points, spin-polarised): from 83 s (bands at 9 k-points) to 4.8 min (bands at 43 k-points) on 16 vCPUs (Intel Xeon), summing to 12 min.", "PBEsol+U DFPT permittivity and Born charges with their ground state (12 atoms, 40 k-points, 160-point k-mesh for the field's response in a reduced basis, spin-polarised): 8.6 min on 16 vCPUs (Intel Xeon).", "PBEsol+U DFPT permittivity and Born charges with their ground state (12 atoms, 180 k-points, 640-point k-mesh for the field's response in a reduced basis, spin-polarised): 17 min on 32 vCPUs (Intel Xeon).", "phono3py and FourPhonon, phonon Boltzmann transport with three-phonon scattering and randomly sampled four-phonon processes, after a fit of force constants to given forces (12 atoms, 810 three-phonon q-points): 6.7 min on 16 vCPUs (AMD EPYC).", "Together these used 74 vCPU-hours."]}}